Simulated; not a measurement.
{"formula": "Sc5ZnIn3", "space_group": "P6_3/mcm", "property": "electric field gradients and quadrupole couplings", "method": {"name": "r²SCAN", "program": "dft", "known_error": "In our tests on 74 crystals, 83 quadrupole couplings of various elements lay typically 10% from the measured ones, and within 25% four times in five, though small ones can be far off."}, "notes": ["The gradients are for atoms at rest. Vzz is the tensor's principal value of largest size. A coupling is the size of eQVzz/h, for the isotope's tabulated quadrupole moment Q (Stone, IAEA, INDC(NDS)-0833, 2021). A site's number counts its element's sites in the structure's order.", "Spin–orbit coupling is left out, which can move the gradients at and beside In. In our tests it moved some heavy elements' by next to nothing, and Bi's in Bi₂Se₃ by over half."], "caution": "Some of these results are doubtful; see the notes after them.", "structure": {"cell": {"a": 8.628, "c": 6.219}, "sites": [["Sc", "4d", "1/3", "2/3", 0], ["Sc", "6g", 0.2735, 0, 0.25], ["Zn", "2b", 0, 0, 0], ["In", "6g", 0.6196, 0, 0.25]], "relaxed_in": "r²SCAN", "starting_structure": "a guess, made by putting other elements into another crystal's structure, and relaxing or resizing it with learned potentials"}, "values": {"sites": {"Sc1": {"Vzz_1e21_V_per_m2": -1.23, "asymmetry": 0.0, "isotope": "45Sc", "quadrupole_coupling_size_MHz": 6.56, "highest_NQR_line_MHz": 1.41}, "Sc2": {"Vzz_1e21_V_per_m2": -1.14, "asymmetry": 0.51, "isotope": "45Sc", "quadrupole_coupling_size_MHz": 6.07, "highest_NQR_line_MHz": 1.27}, "Zn": {"Vzz_1e21_V_per_m2": -2.01, "asymmetry": 0.0, "isotope": "67Zn", "quadrupole_coupling_size_MHz": 5.94, "highest_NQR_line_MHz": 1.78}, "In": {"Vzz_1e21_V_per_m2": -9.28, "asymmetry": 0.53, "Vzz_axis": "at right angles to c", "isotope": "115In", "quadrupole_coupling_size_MHz": 173, "highest_NQR_line_MHz": 28.2}}}, "ground_state": {"method": "r²SCAN", "program": "dft", "energy_above_hull_meV_per_atom": 9, "magnetic_order": "none"}, "notes_on_the_results": {"notes": ["By Löwdin's projections, In's p orbital along the axis of Vzz holds 1.07 electrons, and the two across it 0.95 each on average. These counts move charge from anions to cations, so they compare only between sites with like neighbours, and to about 0.03 electron. In our tests an imbalance of under 0.2 electron followed the gradient poorly.", "At Sc1, Sc2 and Zn, a coarser mesh of k-points may change the gradient by up to a quarter, or by 0.04 × 10²¹ V/m² where it is small."]}, "run_times": {"this_property": ["r²SCAN single point with electric field gradients, 2 runs (18 atoms): 12 s (288 k-points) and 20 s (640 k-points) on 16 vCPUs (AMD EPYC).", "r²SCAN single point (18 atoms, 288 k-points): 19 s on 16 vCPUs (AMD EPYC).", "Together these used 14 vCPU-minutes."]}}